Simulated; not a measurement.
{"formula": "CoIr2", "space_group": "C2/m", "property": "magnetic moments under pressure", "method": {"name": "r²SCAN, from cells of slightly less and more volume with the shape and atoms relaxed, at 0 K", "program": "dft", "known_error": "In our tests of r²SCAN on three strongly magnetic metals, the net moment's fall with pressure was within 12% of the measured one in two of them, but three times too small in YFe₂, and in 29 crystals whose d ln m/d ln V was 1 or more, another meta-GGA found no magnetic order in half, and typically differed by a factor of two in the rest."}, "notes": ["The values leave out spin–orbit coupling.", "The remaining notes are on the crystal's structure and ground state.", "r²SCAN puts the magnetic metals Cr, Fe and Co too low in energy beside many of their compounds, so one that has been made can seem unstable, most of all where that element is among its competing phases.", "r²SCAN can give a metal moments that are too large, or that the real one lacks, and can choose the wrong order."], "values": {"log_moment_slope_with_log_volume": 1.02, "hydrostatic_bulk_modulus_GPa": 304}, "structure": {"cell": {"a": 9.675, "b": 2.697, "c": 6.3, "beta": 104.69}, "sites": [["Co", "4i", 0.0278, 0, 0.3089], ["Ir", "4i", 0.3089, 0, 0.3649], ["Ir", "4i", 0.3635, 0, 0.9706]], "relaxed_in": "r²SCAN", "starting_structure": "a calculated one from the Alexandria database"}, "ground_state": {"method": "r²SCAN", "program": "dft", "energy_above_hull_meV_per_atom": 33, "magnetic_order": "antiferromagnetic"}, "notes_on_the_results": {"notes": ["With 2% less and more volume (steps of 0.02 in ln V), and the shape and atoms relaxed, in the same magnetic order, the pressure changes by +6.38 and −5.78 GPa, which is a bulk modulus of 304 GPa. Each 1% of volume changes a by 0.31%, b by 0.32% and c by 0.35%, and the angles too.", "The integral of the spin density's size, which is 0.95 μB per atom, changes by −2.14% when squeezed and by +1.96% when stretched, so d ln m/d ln V is 1.02."]}, "run_times": {"this_property": ["r²SCAN relaxation in a fixed cell, 7 runs (12 atoms, 560 k-points, spin-polarised): from 18 s (2 steps) to 49 s (4 steps) on 16 vCPUs (AMD EPYC), summing to 4.2 min."]}}